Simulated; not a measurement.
{"formula": "ZnGeP", "space_group": "C2/m", "property": "band gap", "method": {"name": "HSE06, without phonons or spin–orbit coupling, but for the values that name the coupling", "program": "dft", "known_error": "In our tests on 27 semiconductors to which it gave under 1 eV, HSE06 missed the measured gap by 0.2 eV on average."}, "notes": ["HSE06's band edges were sought on its k-mesh, at points where the ground state's bands lie at or near their edges, and where its own levels pointed to a narrower gap. So a place that symmetry doesn't fix is usually taken from those bands, and is only rough.", "The change that spin–orbit coupling makes to the gap is from HSE06 made self-consistent with it.", "Coordinates of k are in the reciprocal axes of the conventional cell."], "structure": {"cell": {"a": 11.134, "b": 4.021, "c": 6.111, "beta": 121.22}, "sites": [["Zn", "4i", 0.0619, 0, 0.3746], ["Ge", "4i", 0.2219, 0, 0.8625], ["P", "4i", 0.4134, 0, 0.7978]], "relaxed_in": "r²SCAN", "starting_structure": "a calculated one from the Alexandria database"}, "values": {"band_gap_eV": 0.46, "gap_type": "indirect", "valence_top_at": "near k = (0.67, 0, 0)", "conduction_bottom_at": "zone-boundary point k = (0, 0, 0.5)", "least_direct_gap_eV": 0.75, "least_direct_gap_at": "zone-boundary point k = (0, 0, 0.5)", "band_gap_with_spin_orbit_eV": 0.45, "least_direct_gap_with_spin_orbit_eV": 0.75}, "ground_state": {"method": "r²SCAN", "program": "dft", "energy_above_hull_meV_per_atom": 72, "band_gap_eV": 0.08, "magnetic_order": "none"}, "run_times": {"this_property": ["HSE06 single point with band energies, 2 runs (6 atoms, 135 k-points): 14 s (bands at 5 k-points) and 15 s (bands at 8 k-points) on 16 vCPUs (AMD EPYC).", "r²SCAN+SOC single point with band energies (6 atoms, 256 k-points, with a search for the band edges over many further k-points): 10 s on 16 vCPUs (AMD EPYC).", "HSE06+SOC single point with band energies, 2 runs (6 atoms, 135 k-points): 86 s (bands at 2 k-points) and 99 s (bands at 5 k-points) on 16 vCPUs (AMD EPYC).", "Together these used 60 vCPU-minutes."]}}